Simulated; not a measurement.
{"formula": "C20H32CoN6O12", "space_group": "P-1", "property": "orbital make-up of the electronic states", "method": {"name": "r²SCAN+rVV10, with Löwdin's projections of the states", "program": "our DFT code", "known_error": "In our tests on 61 crystals, our DFT code and VASP agreed within 0.05 eV on a centre and 1 point on a share nine times in ten, but another choice of orbitals often changes a share by 10 to 60% of itself, and typically moves a centre by 0.1 eV, or by 0.3 for an early metal's d and 0.7 for a metal's p."}, "notes": ["Our DFT code projects the states on free atoms' orbitals, made orthogonal by Löwdin's method, and our own script averages over energy, so counts and shares are approximate.", "A shell's centre is the mean energy of the middle 80% of its filled states, over all its element's atoms, and its marks are the means around their 10% and 90% points. Its count includes its share of the bonds, so a formally empty shell has one too.", "What a shell has below the lowest energy that is counted, as in the 2s bands of N, O and F, is left out, so its count can be short.", "Energies are from the valence-band top, and states are counted down to −12 eV. A shell may have gaps between its marks, so its centre is a mean and needn't be a level. Weight in a distant band can pull a mark far out, and the centre too.", "The shares of the highest filled and the lowest empty state are means over any states that are degenerate with them. Those within 0.3 eV can differ, since a flatter band nearby can outweigh that state.", "The rest of the states lies in shells that aren't named, such as most elements' outer s, or in no orbital, as between the atoms. Most metals' empty p shells aren't projected on, so their neighbours' counts and shares take in part of that weight.", "The remaining notes are on the crystal's structure and ground state.", "Without a U, the gap in r²SCAN+rVV10 of a compound with moments on an open d shell can be several times too narrow.", "r²SCAN+rVV10 can choose the wrong magnetic order, or give one to a crystal that really has none."], "caution": "The crystal's structure or ground state is in some doubt; see the notes after the results.", "values": {"filled_shells": {"N 2p": {"electrons_per_atom": 2.6, "centre_eV": -6.56, "lower_mark_eV": -9.6, "upper_mark_eV": -2.3}, "H 1s": {"electrons_per_atom": 0.6, "centre_eV": -6.82, "lower_mark_eV": -9.7, "upper_mark_eV": -4.4}, "Co 3d": {"electrons_per_atom": 7.2, "centre_eV": -1.79, "lower_mark_eV": -5.0, "upper_mark_eV": -0.1}, "C 2p": {"electrons_per_atom": 2.6, "centre_eV": -5.96, "lower_mark_eV": -9.2, "upper_mark_eV": -2.6}, "O 2p": {"electrons_per_atom": 4.7, "centre_eV": -4.78, "lower_mark_eV": -9.1, "upper_mark_eV": -2.1}}, "shares_within_0.3_eV_of_the_valence_band_top_percent": {"Co 3d": 74, "O 2p": 7, "N 2p": 7, "C 2p": 6, "H 1s": 1, "the rest": 4}, "shares_within_0.3_eV_of_the_conduction_band_bottom_percent": {"C 2p": 61, "N 2p": 21, "O 2p": 10, "Co 3d": 3, "H 1s": 2, "the rest": 3}, "shares_of_the_highest_filled_state_percent": {"Co 3d": 84, "C 2p": 10, "O 2p": 3, "N 2p": 2, "H 1s": 1, "the rest": 1}, "shares_of_the_lowest_empty_state_percent": {"C 2p": 60, "N 2p": 24, "O 2p": 10, "H 1s": 3, "the rest": 3}, "other_spins_edge_below_the_valence_band_top_eV": 0.11, "other_spins_edge_above_the_conduction_band_bottom_eV": 0.01, "top_and_bottom_have_opposite_spins": true}, "structure": {"cell": {"a": 7.616, "b": 8.455, "c": 10.689, "alpha": 93.43, "beta": 100.83, "gamma": 109.43}, "sites": [["N", "2i", 0.1253, 0.823, 0.9748], ["N", "2i", 0.2938, 0.9115, 0.6507], ["N", "2i", 0.3702, 0.4441, 0.6136], ["H", "2i", 0.0148, 0.5606, 0.1993], ["H", "2i", -0.0148, 0.1307, 0.7807], ["H", "2i", 0.0795, 0.3955, 0.6039], ["H", "2i", 0.1527, 0.0572, 0.8007], ["H", "2i", 0.152, 0.4268, 0.457], ["H", "2i", 0.1816, 0.8496, 0.4129], ["H", "2i", 0.2131, 0.6031, 0.5769], ["H", "2i", 0.243, 0.1952, 0.5244], ["H", "2i", 0.3154, 0.4671, 0.9008], ["H", "2i", 0.2855, 0.5652, 0.2681], ["H", "2i", 0.3222, 0.9299, 0.3292], ["H", "2i", 0.3869, 0.9518, 0.0958], ["H", "2i", 0.4008, 0.2239, 0.6768], ["H", "2i", 0.4942, 0.2802, 0.5397], ["H", "2i", 0.5262, 0.7334, 0.0493], ["H", "2i", 0.4933, 0.6836, 0.7107], ["Co", "1a", 0, 0, 0], ["C", "2i", -0.0136, 0.316, 0.108], ["C", "2i", 0.0784, 0.5532, 0.8639], ["C", "2i", 0.1936, 0.4697, 0.56], ["C", "2i", 0.1792, 0.3122, 0.1639], ["C", "2i", 0.2641, 0.569, 0.9208], ["C", "2i", 0.3033, 0.8376, 0.0298], ["C", "2i", 0.3154, 0.4507, 0.2492], ["C", "2i", 0.3795, 0.7142, 1.0042], ["C", "2i", 0.3776, 0.276, 0.5866], ["C", "2i", 0.4866, 0.4362, 0.3074], ["O", "2i", 0.0965, 0.1275, 0.8442], ["O", "2i", 0.1332, 0.8677, 0.5755], ["O", "2i", 0.2115, 0.1798, 0.1312], ["O", "2i", 0.1984, 0.8423, 0.3244], ["O", "2i", 0.3139, 0.9641, 0.7664], ["O", "2i", 0.4347, 0.9027, 0.6101]], "relaxed_in": "r²SCAN+rVV10", "starting_structure": "a measured one from the Crystallography Open Database"}, "ground_state": {"method": "r²SCAN+rVV10", "program": "our DFT code", "energy_above_hull_meV_per_atom": 281, "magnetic_order": "ferromagnetic", "kind_of_order_is_decided_in_this_method": false}, "notes_on_the_results": {"notes": ["The remaining notes are on the crystal's structure and ground state.", "Its volume ends 7% smaller than in the measured structure from which it began. The calculation leaves out thermal and zero-point expansion.", "The magnetic order is undecided, since the lowest states are too close to rank with confidence. The spins lie 7.6 Å or more apart and hardly couple, so they would be paramagnetic at all but the lowest temperatures.", "With one of its ions in another spin state, the crystal lies lower than in the state to which the values belong."]}, "run_times": {"this_property": ["Our DFT code, r²SCAN+rVV10 single point with density of states (71 atoms, 48 k-points, 336-point k-mesh for the density of states, spin-polarised): 12 min on 16 vCPUs (Intel Xeon)."]}}